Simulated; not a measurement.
{"formula": "LaBiO3", "space_group": "P2_1/c", "property": "spin–orbit splittings at the band edges", "method": {"name": "r²SCAN with spin–orbit coupling", "program": "dft", "known_error": "In our tests on 11 semiconductors with no atom heavier than tellurium, r²SCAN's split-off energies were typically 5% under the measured ones (in Carrier and Wei, arXiv:cond-mat/0403409), while its gaps are usually too narrow, and its spin splittings have had only one test against measurement (Sakano et al., arXiv:1205.3005)."}, "notes": ["The bands, and so the gap, were made self-consistent with spin–orbit coupling, with no atom moved.", "The crystal has an inversion, which with time reversal keeps every level twofold, so no band's spins are split.", "The remaining notes are on the crystal's structure and ground state.", "With spin–orbit coupling a gap in r²SCAN is usually too narrow, so it needn't be nearer the real one than the gap without."], "caution": "The crystal's structure or ground state is in some doubt; see the notes after the results.", "values": {"r²SCAN_gap_without_the_coupling_eV": 2.35, "r²SCAN_gap_with_the_coupling_eV": 2.07, "valence_top_at": "Γ", "conduction_bottom_at": "Γ", "valence_spin_splitting_meV": 0, "valence_spin_splitting_coefficient_α_eV_Å": 0, "conduction_spin_splitting_meV": 0, "conduction_spin_splitting_coefficient_α_eV_Å": 0}, "structure": {"cell": {"a": 7.193, "b": 6.224, "c": 7.78, "beta": 100.84}, "sites": [["La", "4e", 0.144, 0.1989, 0.1582], ["Bi", "4e", 0.4033, 0.7362, 0.0553], ["O", "4e", 0.0346, 0.6489, 0.6513], ["O", "4e", 0.3197, 0.1213, 0.4552], ["O", "4e", 0.5188, 0.0578, 0.187]], "relaxed_in": "r²SCAN", "starting_structure": "a calculated one from the Alexandria database"}, "ground_state": {"method": "r²SCAN", "program": "dft", "energy_above_hull_meV_per_atom": 130, "magnetic_order": "none"}, "notes_on_the_results": {"notes": ["Without the coupling, neither edge is a threefold level that lies clear of the other bands, so no split-off energy is given.", "The remaining notes are on the crystal's structure and ground state.", "Another structure of this formula, one built by analogy with a form of LaAsO₃, in space group P2_1/m, lies 52 meV per atom below the crystal.", "Without spin–orbit coupling, a wide gap in r²SCAN of an oxide of Bi is typically within about 10% of the measured edge of absorption."]}, "run_times": {"this_property": ["r²SCAN+SOC single point with band energies (20 atoms, 36 k-points, with a search for the band edges over many further k-points): 22 s on 16 vCPUs (AMD EPYC)."]}}